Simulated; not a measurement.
{"formula": "SrFeGaP", "space_group": "P4/nmm", "property": "altermagnetism and spin splitting", "method": {"name": "r²SCAN", "program": "dft", "known_error": "Its classing of a given order agreed with a second analysis for all 137 antiferromagnets in our tests, so it is as sure as the calculated order and structure."}, "notes": ["In the calculated order, spins are opposed in half of the Fe–Fe pairs at 2.71 Å and in all at 3.83 Å. The real crystal's pattern can be another.", "The remaining notes are on the crystal's structure and ground state.", "r²SCAN puts the magnetic metals Cr, Fe and Co too low in energy beside many of their compounds, so one that has been made can seem unstable, most of all where that element is among its competing phases.", "In square sheets of Fe in tetrahedra, r²SCAN gives moments that are too large, and often a gap. Real crystals with such sheets are mostly metals, with smaller moments or, as in FeSe and LiFeAs, no magnetic order.", "r²SCAN can give a metal moments that are too large, or that the real one lacks, and can choose the wrong order."], "caution": "The crystal's structure or ground state is in some doubt; see the notes after the results.", "values": {"is_altermagnet": false, "largest_spin_moment_within_a_sphere_μB": 2.46}, "structure": {"origin_choice": 2, "cell": {"a": 3.829, "c": 11.489}, "sites": [["Sr", "2c", 0.25, 0.25, 0.2474], ["Fe", "2a", 0.75, 0.25, 0], ["Ga", "2b", 0.75, 0.25, 0.5], ["P", "2c", 0.25, 0.25, 0.8877]], "relaxed_in": "r²SCAN", "starting_structure": "a calculated one from the Alexandria database"}, "ground_state": {"method": "r²SCAN", "program": "dft", "energy_above_hull_meV_per_atom": 146, "magnetic_order": "antiferromagnetic"}, "notes_on_the_results": {"notes": ["It isn't an altermagnet, since a translation takes one spin's atoms to the other's, which makes the two spins' bands the same at every k-point. None of the orders that were searched is one.", "The remaining notes are on the crystal's structure and ground state.", "In its magnetic order, a distortion strains the crystal by up to 0.9%, which is averaged out in the structure that is given."]}}